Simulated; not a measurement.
{"step": "CH3N* → CH2N* + H*", "face": "tetragonal MoSi₂(110)", "about": "Part of a network of reactions for the thermal atomic layer deposition of MoSi2 on itself. The slab was cut from the crystal at rev-vdW-DF2's lattice (a = 3.215, c = 7.867 Å), and is 6.8 Å thick, with its lowest 50% of atoms held and Mo and Si outermost. In rev-vdW-DF2 its surface energy is 8% above that of the lowest face that was tried, (112), at chemical potentials midway between those of the film's equilibria with its two neighbouring solids. In rev-vdW-DF2's tests of this slab with Cl, CO and an adatom, a finer k-mesh than the energies' moved an energy of adsorption by up to 0.005 eV (0.2%), a wider cell (where the site was the same) by 0.007 eV (0.3%), and more held layers by 0.04 eV (2.1%), where the percentages are of those energies' mean size. The film is taken to be this form of the crystal, though it may grow in another, or be amorphous.", "method": "Plane-wave PAW DFT in our DFT code. rev-vdW-DF2 made the structures and vibrations, from starts that learned potentials proposed, and r²SCAN+rVV10, optB88-vdW and RPBE are single points on those structures. optB88-vdW is close kin to rev-vdW-DF2, so their agreement shows little, and RPBE has no dispersion, so it binds large fragments too weakly. A star marks what is adsorbed. Each fragment is alone in its cell on a clean face, where a film that grows is crowded and rough. Energies are electronic, with no zero-point energy unless they say so. The slab is Mo28Si56, with its lowest 42 atoms held, in a cell of 1.25 nm² by 22.5 Å, with a dipole correction. Its k-mesh is 2×2 shifted for structures and 3×3 for energies, which are extrapolated from a Gaussian smearing of 0.2 eV. Each energy had a search for lower electronic states. rev-vdW-DF2's also tested for a magnet, and the other methods have spin only where it found one. Wavenumbers are with the slab held still, so by the reduced mass the stretch of a bond to one of its atoms is too low, by up to about half where that atom is much the lighter. Reactants and products are each at their lowest found, and apart, from runs that aren't among those timed here. Atoms count as bonded within 1.22 times the sum of their covalent radii plus 0.1 Å, and hollows of different stacking aren't told apart.", "search": "The learned potential PET-MAD began 18 scans and 40 guesses with the bonds half made, and refined the lowest, which it also tried at 24 other places. Another learned potential climbed from 32 copies of the lowest tops. DFT tried 1 of the lowest paths, and a lower one may exist. Moves between sites and conformers are taken to be faster than the step. One calculator jumped between all these structures, which is the likely cause of any warning on its trajectory's energy.", "known_errors": ["Against 15 barriers of small molecules on Ru, Rh, Ir and NiAl, derived from measurements (three are those of functionals that match molecular beams, one of them RPBE), the mean absolute error was 0.41 eV (46% of the mean size) in rev-vdW-DF2, 0.50 (55%) in r²SCAN+rVV10, 0.35 (39%) in optB88-vdW and 0.16 (18%) in RPBE. On average rev-vdW-DF2 put the 7 from the gas 0.56 eV (77%) too low, the 5 splittings on the surface 0.29 eV (31%) too low and the 3 recombinations 0.28 eV (22%) too high. In rev-vdW-DF2, 29 differences between them of over 0.2 eV (0.87 on average) were 58% off, and 86% had the right sign. So rev-vdW-DF2 missed our pass mark (0.2 eV and 25%, with differences under 50% off and 85% right in sign). RPBE met it. Trends between faces are barely tested. No measured case had a halogen, a precursor or a large ligand, or was on Mo or a silicide.", "A random 162 steps were searched again on PET-MAD alone, about three times as hard and from another seed. In rev-vdW-DF2 its top was over 0.1 eV lower (about 14% of a typical barrier) in 24, and that much higher in 11. Only 10 of the lower ones were converged saddles that lead to the products, and those were at most 0.5 eV lower.", "As a test of the program alone, VASP made r²SCAN+rVV10 single points on the same structures for 1099 steps of smaller fragments without spin. Its barriers differed from our DFT code's by a mean 0.004 eV (0.6% of their mean size), and by at most 0.03."], "outcome": "The top is a saddle that was converged on DFT's forces, with a negative curvature along its mode. DFT relaxations from its two sides gave the structures before and after it. Those could stop at 0.05 eV/Å, so either may be a shelf and no true minimum.", "top_above_the_reactants_eV": {"rev-vdW-DF2": 0.74, "r²SCAN+rVV10": 0.84, "optB88-vdW": 0.84, "RPBE": 0.9, "range": "0.16 eV, 19% of their mean size (0.10 eV without RPBE)"}, "reaction_energy_eV": {"rev-vdW-DF2": 0.33, "r²SCAN+rVV10": 0.44, "optB88-vdW": 0.37, "RPBE": 0.5, "range": "0.17 eV, 41% of their mean size (0.11 eV without RPBE)", "signs": "agree"}, "rates": {"about": "By transition-state theory, at kT/h over the highest in free energy of the top and the two sides, with no tunnelling, diffusion or count of equivalent paths. Where two fragments meet, a constant is per site, and is to be multiplied by both coverages. The adsorbate's atoms vibrate harmonically on a rigid slab, with imaginary modes and those under 50 cm⁻¹ raised to that, which understates the entropy of what is loosely bound.", "°C": [200, 300, 400], "forward": {"rev-vdW-DF2_zero_point_change_to_the_top_eV": -0.15, "rev-vdW-DF2_prefactor_over_the_top_at_300_°C_per_s": "9.9e+11", "log10_rate_constant_per_s": {"rev-vdW-DF2": [5.7, 6.8, 7.6], "r²SCAN+rVV10": [4.6, 5.9, 6.8], "optB88-vdW": [4.6, 6.0, 6.9], "RPBE": [4.0, 5.4, 6.4], "range": [1.7, 1.4, 1.2], "range_without_RPBE": [1.1, 0.9, 0.8]}}, "backward": {"rev-vdW-DF2_zero_point_change_to_the_top_eV": 0.01, "rev-vdW-DF2_prefactor_over_the_top_at_300_°C_per_s": "5.5e+12", "log10_rate_constant_per_s": {"rev-vdW-DF2": [8.2, 9.0, 9.6], "r²SCAN+rVV10": [8.3, 9.1, 9.6], "optB88-vdW": [7.6, 8.5, 9.2], "RPBE": [8.4, 9.2, 9.7], "range": [0.8, 0.7, 0.5], "range_without_RPBE": [0.7, 0.6, 0.4]}}}, "in_rev-vdW-DF2": {"apart": {"CH3N*": "N to 1 Mo and 2 Si", "CH2N*": "C to 1 Mo; N to 1 Mo and 2 Si", "H*": "H to 1 Mo"}, "along_the_path": {"before": {"eV_against_the_top_on_the_structures_mesh": -0.74, "parting_C1–H3_Å": 1.1, "bonded": "N to 2 Mo and 2 Si"}, "top": {"eV_against_the_top_on_the_structures_mesh": 0.0, "parting_C1–H3_Å": 1.74, "bonded": "C to 1 Mo; H to 1 Mo; N to 1 Mo and 2 Si"}, "after": {"eV_against_the_top_on_the_structures_mesh": -0.18, "parting_C1–H3_Å": 2.42, "bonded": "C to 1 Mo; H to 1 Mo and 1 Si; N to 1 Mo and 2 Si"}}, "at_the_top": {"bonds_to_the_slab_Å": {"C1–Mo(s)": [2.3], "H3–Mo(s)": [1.77], "N5–Si(s)": [1.88, 1.88], "N5–Mo(s)": [2.2]}, "own_bonds_Å": {"C1–H2": 1.1, "C1–H4": 1.1, "C1–N5": 1.39}, "bader_charge_e": -1.45, "bader_charges_e": {"C1": 0.29, "H2": 0.06, "H3": -0.16, "H4": 0.06, "N5": -1.7}, "work_function_eV": {"clean": 4.45, "with_it": 4.12}, "d_band_centre_of_the_bonded_atoms_when_clean_eV": -0.11, "largest_move_of_a_slab_atom_Å": 0.14, "wavenumbers_cm-1": "725i 184 252 278 427 463 516 806 1023 1134 1169 1421 1739 2985 3071", "structure_Å": "C1 0.00 0.00 2.10; H2 0.93 -0.05 2.67; H3 0.24 1.62 1.51; H4 -0.89 0.28 2.67; N5 -0.18 -1.00 1.16; Mo(s) 0.16 0.80 -0.05; Si(s) 1.05 -1.86 0.02; Si(s) -1.64 -1.34 0.01"}}, "run_times": ["a search for a fragment's poses with the learned potential PET-MAD (89 atoms): 161 s on 16 vCPUs (AMD EPYC).", "a search for a step's saddles with the learned potential PET-MAD (89 atoms): 490 s on 16 vCPUs (AMD EPYC).", "rev-vdW-DF2 search for a saddle and its ends in our DFT code, with the learned potential PET-MAD choosing the steps (89 atoms): 1,488 s on 16 vCPUs (Intel Xeon).", "rev-vdW-DF2 relaxation of a slab in our DFT code (84 atoms): 23 s on 16 vCPUs (AMD EPYC).", "rev-vdW-DF2 single point on a slab in our DFT code, with a search for lower electronic states, 3 runs (84 to 89 atoms): 35 to 589 s each on 16 vCPUs (AMD EPYC, Intel Xeon).", "r²SCAN+rVV10 single point on a slab in our DFT code, with a search for lower electronic states, 2 runs (84 to 89 atoms): 251 to 269 s each on 16 vCPUs (Intel Xeon).", "optB88-vdW single point on a slab in our DFT code, with a search for lower electronic states, 2 runs (84 to 89 atoms): 63 to 71 s each on 16 vCPUs (Intel Xeon).", "RPBE single point on a slab in our DFT code, with a search for lower electronic states, 2 runs (84 to 89 atoms): 88 to 101 s each on 16 vCPUs (Intel Xeon).", "searches for saddles and their ends with a learned potential, and not DFT (89 atoms): 16 s on one shared H100.", "rev-vdW-DF2 force constants of an adsorbate by finite differences in our DFT code (89 atoms): 601 s on 16 vCPUs (Intel Xeon)."]}